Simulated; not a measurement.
{"formula": "Ba2Pt3SbO12", "space_group": "R-3m", "property": "plasma frequency and Fermi velocity", "method": {"name": "r²SCAN", "program": "The DFT code and BoltzTraP2 26.3.1", "known_error": "In our tests on 28 metals, its plasma frequencies missed the measured ones by 13% in the median and were mostly too high, most of all in the magnets Fe and FeSn, at 1.7 and 2.6 times the measured."}, "notes": ["BoltzTraP2 interpolated the bands from 670 irreducible k-points. The sums over the Fermi surface are at 300 K, without spin–orbit coupling. The plasma frequency is Drude's, unscreened. All electrons are taken to have one mean free path λ, which isn't calculated. Correlations that make electrons heavier are left out.", "These are the figures of the magnetic order that is given, and can change much with that order.", "The remaining notes are on the crystal's structure and ground state.", "Without a U, r²SCAN can turn an insulating oxide or halide with moments into a metal.", "The magnetic orders were compared without spin–orbit coupling, which is strong on Pt, and can change which is lowest.", "r²SCAN can give a metal moments that are too large, or that the real one lacks, and can choose the wrong order."], "values": {"plasma_frequency_eV": 1.72, "rms_fermi_velocity_1e5_m_per_s": 2.3, "resistivity_times_mean_free_path_1e-16_ohm_m2": 43.4, "lowest_plasma_frequency_eV": 1.07, "highest_plasma_frequency_eV": 1.97, "resistivity_times_mean_free_path_along_best_axis_1e-16_ohm_m2": 36.0, "resistivity_times_mean_free_path_along_worst_axis_1e-16_ohm_m2": 73.9, "spin_polarisation_of_current_percent": -100}, "structure": {"cell": {"a": 7.027, "c": 17.727}, "sites": [["Ba", "6c", 0, 0, 0.3751], ["Pt", "9d", 0.5, 0, 0.5], ["Sb", "3a", 0, 0, 0], ["O", "18h", 0.1407, 0.8593, 0.1919], ["O", "18h", 0.1406, 0.8594, 0.9439]], "relaxed_in": "r²SCAN", "starting_structure": "a calculated one from the Alexandria database"}, "ground_state": {"method": "r²SCAN", "program": "dft", "energy_above_hull_meV_per_atom": 78, "magnetic_order": "ferromagnetic"}, "notes_on_the_results": {"notes": ["The plasma frequency is 1.97 eV in the ab plane and 1.07 along c, with a root mean square of 1.72.", "The resistivity times λ is 36.0 × 10⁻¹⁶ Ω m² in the ab plane and 73.9 along c, with a harmonic mean of 43.4.", "The mean plasma frequency is 0.02 eV for the majority spin and 1.72 eV for the minority spin, which add in squares. In these sums the two spins have 0.00 and 0.30 states per eV and atom. With one relaxation time, the current's spin polarisation is 100%, in favour of the minority spin.", "The remaining notes are on the crystal's structure and ground state.", "Spin–orbit coupling takes the ground state's density of states at the Fermi level from 0.28 to 0.36 per eV per atom."]}, "run_times": {"this_property": ["r²SCAN single point with band energies, 8 runs (18 atoms, 7×7×7 k-mesh, spin-polarised): from 15 s (bands at 44 k-points) to 59 s (bands at 320 k-points) on 16 vCPUs (AMD EPYC), summing to 5.7 min.", "BoltzTraP2, band interpolation and Boltzmann transport, 4 runs (18 atoms, 10 bands): from 4 s (231 irreducible k-points) to 6 s (670 irreducible k-points) on 4 vCPUs, summing to 22 s.", "Together these used 93 vCPU-minutes."]}}